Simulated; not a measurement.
{"material": "amorphous Hf₀.₆Zr₀.₄O₂ on SiGe", "family": "amorphous insulators on silicon, germanium and other cubic channels", "design": {"channel": "SiGe", "host": "Hf", "guest": "Zr", "share": 0.4, "nitrogen": 0}, "what": "one cell of amorphous Hf₀.₆Zr₀.₄O₂", "formula": "Hf20Zr13O66", "method": "Quenched from the melt with the learned potential PET-MAD, which also gave the vibrations, and relaxed with its cell in r²SCAN (our DFT code). The gap with vibrations is from one snapshot, so its difference from the gap at rest is noisy. A gap is at Γ. It passes over one filled level for every 20 anions, and up to as many empty ones that are spread over fewer than ten atoms. The optical permittivity is from r²SCAN in VASP.", "check_against_measurements": {"summary": "This method failed its check, against internal photoemission from one group on 12 channels and photoemission from seven groups on silicon. Between channels, a change in the insulator's conduction edge over the channel's valence edge was 0.68 eV off (root mean square), where 0.5 was allowed and predicting no change gives 0.70. A change of insulator was 0.69 eV off for electrons, against 0.64, and 0.87 for holes, against 0.92. Without silica, both were about twice as far off as predicting no change. Against internal photoemission, the conduction edges of insulators other than silica lay 0.5 eV too low on silicon, on average, and 0.5 eV too high on germanium. Barriers for holes were 0.7 eV too high on average, and Al₂O₃'s and HfO₂'s on silicon 0.9 to 2.3 eV too high. Nine of the alloy channels weren't compared, SiGe among them. The channel's gap, which the barrier for electrons subtracts, is unchecked, as are the density, the permittivity and the bonds.", "properties": {}}, "caveats": ["By our own rule, a cell is partly crystallised if its cations' strongest Bragg peak is over half a perfect crystal's. Glassy ones have 0.15 to 0.4 of it, and some lie between.", "The hybrid's gaps of these glasses can miss those of real films by about 2 eV either way. Silica's is 9.9 eV against a measured 8.9 (Afanas'ev and Stesmans, 2000)."], "quench_ps": 14.4, "partly_crystallised": false, "density_g_cm3": 7.442, "optical_permittivity_zz": 4.297, "gap_ev": {"r2scan": 3.902, "hse06": 4.966, "dielectric_dependent_pbe0": 5.569, "dielectric_dependent_pbe0_with_vibrations": 5.525}, "cations": {"Hf": {"anions_around": 6.4, "median_bond_angstrom": 2.098}, "Zr": {"anions_around": 6.385, "median_bond_angstrom": 2.104}}, "largest_force_left_ev_angstrom": 0.021, "structure_from_learned_potential": {"lattice_angstrom": [[10.926, 0.0, 0.0], [0.0, 10.926, 0.0], [0.0, 0.0, 10.926]], "sites_fractional": [["O", 0.3299, 0.7829, 0.1634], ["Hf", 0.1146, 0.1332, 0.2514], ["Hf", 0.6315, 0.548, 0.0041], ["O", 0.2917, 0.1507, 0.3113], ["O", 0.7819, 0.8701, 0.725], ["O", 0.4341, 0.2534, 0.5113], ["O", 0.1403, 0.1821, 0.0698], ["Hf", 0.3717, 0.0691, 0.5746], ["O", 0.5888, 0.8236, 0.8897], ["O", 0.2513, 0.9841, 0.4564], ["Zr", 0.8597, 0.8133, 0.5521], ["O", 0.6515, 0.2478, 0.1509], ["O", 0.8878, 0.2167, 0.9988], ["O", 0.9938, 0.4887, 0.146], ["O", 0.0956, 0.6313, 0.8961], ["Hf", 0.5878, 0.8921, 0.0697], ["O", 0.1811, 0.3965, 0.957], ["O", 0.014, 0.295, 0.7817], ["Hf", 0.8167, 0.3082, 0.845], ["O", 0.5294, 0.7498, 0.6614], ["O", 0.1086, 0.5803, 0.376], ["Hf", 0.5766, 0.3268, 0.6125], ["O", 0.6381, 0.7773, 0.4255], ["O", 0.4962, 0.9727, 0.2078], ["Zr", 0.9483, 0.6218, 0.021], ["O", 0.6819, 0.3685, 0.9492], ["O", 0.0305, 0.8396, 0.5996], ["O", 0.7844, 0.6458, 0.9265], ["Zr", 0.6231, 0.397, 0.2819], ["O", 0.1594, 0.3563, 0.4544], ["Hf", 0.4904, 0.6581, 0.4941], ["Zr", 0.4244, 0.4958, 0.7911], ["O", 0.6026, 0.7031, 0.1123], ["O", 0.1825, 0.3499, 0.224], ["O", 0.4937, 0.5022, 0.6081], ["O", 0.9216, 0.3293, 0.4714], ["O", 0.21, 0.9895, 0.1672], ["Hf", 0.3394, 0.9355, 0.2944], ["O", 0.2764, 0.6745, 0.5825], ["O", 0.8822, 0.791, 0.3724], ["O", 0.5123, 0.0129, 0.6983], ["Zr", 0.4228, 0.8565, 0.8012], ["Hf", 0.263, 0.6551, 0.2896], ["O", 0.7655, 0.9715, 0.5144], ["O", 0.3619, 0.6732, 0.8579], ["Zr", 0.8662, 0.1499, 0.479], ["Hf", 0.995, 0.837, 0.2323], ["O", 0.3897, 0.2238, 0.0229], ["Zr", 0.1898, 0.5171, 0.5433], ["Zr", 0.2753, 0.0609, 0.999], ["O", 0.7537, 0.3879, 0.6888], ["Hf", 0.8338, 0.4775, 0.5448], ["O", 0.5791, 0.5737, 0.348], ["O", 0.6769, 0.1738, 0.5757], ["Zr", 0.0118, 0.4281, 0.3257], ["O", 0.7862, 0.6492, 0.6136], ["O", 0.2846, 0.8795, 0.9331], ["O", 0.4909, 0.3211, 0.7763], ["O", 0.3778, 0.7705, 0.3939], ["O", 0.9335, 0.4481, 0.924], ["Zr", 0.6397, 0.9605, 0.3669], ["Hf", 0.3216, 0.3172, 0.3759], ["O", 0.7105, 0.8789, 0.2163], ["Zr", 0.687, 0.7141, 0.7695], ["O", 0.0822, 0.7511, 0.0917], ["Hf", 0.2467, 0.7143, 0.0039], ["O", 0.0161, 0.5149, 0.6305], ["Hf", 0.1969, 0.8311, 0.5355], ["Hf", 0.0281, 0.3265, 0.0538], ["O", 0.1606, 0.0709, 0.8601], ["Hf", 0.7214, 0.686, 0.2721], ["Hf", 0.8138, 0.1278, 0.1507], ["Hf", 0.3186, 0.3869, 0.0861], ["O", 0.7534, 0.1145, 0.3274], ["O", 0.8698, 0.7161, 0.157], ["O", 0.4553, 0.4728, 0.99], ["O", 0.4676, 0.0182, 0.9557], ["Hf", 0.0872, 0.4691, 0.8049], ["O", 0.9587, 0.2585, 0.2236], ["O", 0.6983, 0.1623, 0.8325], ["Zr", 0.5745, 0.1963, 0.9827], ["O", 0.6778, 0.3865, 0.4581], ["O", 0.8565, 0.539, 0.3712], ["O", 0.7157, 0.5033, 0.1671], ["O", 0.4773, 0.0029, 0.435], ["Hf", 0.0805, 0.1384, 0.7196], ["O", 0.5929, 0.5648, 0.8217], ["O", 0.2232, 0.1659, 0.6219], ["O", 0.6933, 0.0438, 0.039], ["O", 0.442, 0.37, 0.2405], ["O", 0.3397, 0.5236, 0.4077], ["O", 0.959, 0.0091, 0.1805], ["O", 0.0175, 0.0894, 0.4066], ["Zr", 0.6967, 0.0371, 0.696], ["O", 0.2999, 0.9145, 0.6693], ["O", 0.2674, 0.5655, 0.1273], ["O", 0.9051, 0.1052, 0.6606], ["O", 0.2481, 0.4584, 0.7151], ["O", 0.1507, 0.8092, 0.3392]]}, "structure_after_r2scan": {"lattice_angstrom": [[10.618, 0.362, -0.403], [0.362, 11.215, -0.03], [-0.403, -0.03, 10.916]], "sites_fractional": [["O", 0.3268, 0.7595, 0.1706], ["Hf", 0.1361, 0.0869, 0.2788], ["Hf", 0.6252, 0.557, 0.0001], ["O", 0.2637, 0.1851, 0.374], ["O", 0.7896, 0.8549, 0.725], ["O", 0.4442, 0.2559, 0.5217], ["O", 0.1776, 0.1808, 0.1162], ["Hf", 0.3714, 0.0877, 0.5341], ["O", 0.5726, 0.8366, 0.8585], ["O", 0.2708, 0.9736, 0.4131], ["Zr", 0.8647, 0.7949, 0.5594], ["O", 0.6674, 0.2548, 0.1522], ["O", 0.9047, 0.2145, 0.0083], ["O", 0.9793, 0.4717, 0.1576], ["O", 0.0825, 0.6239, 0.9035], ["Hf", 0.6035, 0.9203, 0.0285], ["O", 0.1836, 0.3791, 0.9674], ["O", 0.0113, 0.2942, 0.7753], ["Hf", 0.8268, 0.3129, 0.8558], ["O", 0.524, 0.7447, 0.6402], ["O", 0.078, 0.5877, 0.3759], ["Hf", 0.5927, 0.3046, 0.6353], ["O", 0.5787, 0.8131, 0.3231], ["O", 0.4836, 0.9713, 0.146], ["Zr", 0.9475, 0.6076, 0.0326], ["O", 0.6914, 0.3851, 0.951], ["O", 0.0485, 0.7629, 0.5742], ["O", 0.7813, 0.6389, 0.9214], ["Zr", 0.6365, 0.384, 0.2887], ["O", 0.1577, 0.3935, 0.482], ["Hf", 0.4662, 0.6278, 0.5057], ["Zr", 0.4137, 0.487, 0.7942], ["O", 0.608, 0.7247, 0.0913], ["O", 0.1967, 0.3826, 0.2377], ["O", 0.4842, 0.4819, 0.6193], ["O", 0.9261, 0.3168, 0.4885], ["O", 0.2496, 0.9808, 0.1772], ["Hf", 0.3923, 0.8952, 0.2847], ["O", 0.2836, 0.6873, 0.6061], ["O", 0.8283, 0.7927, 0.3718], ["O", 0.5293, 0.0406, 0.6514], ["Zr", 0.3893, 0.8108, 0.777], ["Hf", 0.2244, 0.6538, 0.2804], ["O", 0.7712, 0.9607, 0.5195], ["O", 0.3297, 0.6615, 0.858], ["Zr", 0.8888, 0.1411, 0.4891], ["Hf", 0.9506, 0.8373, 0.227], ["O", 0.4043, 0.2352, 0.0446], ["Zr", 0.1508, 0.5631, 0.5577], ["Zr", 0.3129, 0.0655, 0.0246], ["O", 0.7499, 0.4026, 0.7014], ["Hf", 0.8196, 0.4664, 0.5479], ["O", 0.5853, 0.5837, 0.3793], ["O", 0.7148, 0.1727, 0.5726], ["Zr", 0.0109, 0.4143, 0.3403], ["O", 0.7704, 0.649, 0.5999], ["O", 0.3079, 0.8741, 0.9359], ["O", 0.4879, 0.3152, 0.7969], ["O", 0.3463, 0.7574, 0.4046], ["O", 0.9392, 0.4421, 0.9331], ["Zr", 0.6709, 0.9672, 0.3524], ["Hf", 0.3179, 0.3479, 0.3974], ["O", 0.7516, 0.934, 0.1796], ["Zr", 0.6841, 0.7117, 0.7622], ["O", 0.0637, 0.7517, 0.0995], ["Hf", 0.2328, 0.7247, 0.0039], ["O", 0.9934, 0.5188, 0.643], ["Hf", 0.2026, 0.8407, 0.511], ["Hf", 0.0471, 0.3123, 0.079], ["O", 0.1805, 0.085, 0.8877], ["Hf", 0.6953, 0.6764, 0.2652], ["Hf", 0.8206, 0.1209, 0.147], ["Hf", 0.3272, 0.3971, 0.1011], ["O", 0.7749, 0.1185, 0.3299], ["O", 0.8526, 0.6963, 0.1635], ["O", 0.4534, 0.4747, 0.994], ["O", 0.4833, 0.0551, 0.9298], ["Hf", 0.082, 0.4608, 0.8157], ["O", 0.9862, 0.2442, 0.248], ["O", 0.6974, 0.1899, 0.7997], ["Zr", 0.5692, 0.2169, 0.9609], ["O", 0.6654, 0.3753, 0.4735], ["O", 0.8378, 0.5093, 0.3694], ["O", 0.6776, 0.5107, 0.175], ["O", 0.4991, 0.0254, 0.3915], ["Hf", 0.1026, 0.1398, 0.7341], ["O", 0.5633, 0.5915, 0.8227], ["O", 0.2327, 0.1636, 0.6262], ["O", 0.7077, 0.0684, 0.0011], ["O", 0.4501, 0.3763, 0.2646], ["O", 0.3194, 0.5397, 0.4128], ["O", 0.9801, 0.0058, 0.1766], ["O", 0.0305, 0.0391, 0.427], ["Zr", 0.7093, 0.0347, 0.6913], ["O", 0.2933, 0.925, 0.6525], ["O", 0.248, 0.5698, 0.1152], ["O", 0.9408, 0.0736, 0.6674], ["O", 0.2349, 0.4722, 0.7188], ["O", 0.1115, 0.8071, 0.3336]]}, "run_times": ["r²SCAN and HSE06 on the channel's crystal in our DFT code (8 atoms): 40 s on 16 vCPUs (AMD EPYC).", "melt, quench and vibrations of the glass with PET-MAD, 6 runs (99 atoms): 1,323 to 3,395 s each on 4 vCPUs (AMD EPYC, Intel Xeon).", "r²SCAN relaxation of the glass in our DFT code, 6 runs (99 atoms): 97 to 280 s each on 16 vCPUs (AMD EPYC, Intel Xeon).", "levels of the glass in our DFT code, once with HSE06 and twice with dielectric-dependent PBE0, 6 runs (99 atoms): 339 to 911 s each on 16 vCPUs (AMD EPYC, Intel Xeon).", "melt and quench of the insulator on the channel with PET-MAD, 10 runs (224 atoms): 705 to 1,333 s each on 16 vCPUs (AMD EPYC, Intel Xeon).", "r²SCAN relaxation of the stack in our DFT code, 10 runs (224 atoms): 188 to 501 s each on 16 vCPUs (AMD EPYC, Intel Xeon)."]}